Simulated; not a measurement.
{"formula": "ZnVSiO5", "space_group": "P-1", "property": "effective masses", "method": {"name": "r²SCAN+U without spin–orbit coupling or phonons, as the bare bands' conductivity masses, averaged over each edge's carriers at 300 K", "program": "The DFT code and BoltzTraP2 26.3.1"}, "notes": ["A carrier's mass is the harmonic mean over directions.", "The distance to the next band is the least at one k-point, among the states within 0.1 eV of the edge.", "A density-of-states mass is that of one band with both spins which would hold as many carriers.", "The moments are held in their order, which a real crystal may have lost at 300 K. Another order, even of nearly the same energy, can halve or double a heavy mass.", "These masses can depend strongly on the U, and with the same U two codes differed by a quarter in one of our tests. Real carriers in such a crystal may hop as small polarons, which are left out.", "Coordinates of k are in the reciprocal axes of the conventional cell.", "The remaining notes are on the crystal's structure and ground state.", "r²SCAN+U can choose the wrong magnetic order, or give one to a crystal that really has none.", "A U can give moments to a compound with one d electron that really has none, as it does the metal SrVO₃, and VO₂, whose ions really pair."], "caution": "Some of these results are doubtful; see the notes after them.", "structure": {"cell": {"a": 5.139, "b": 5.46, "c": 7.087, "alpha": 106.6, "beta": 107.04, "gamma": 101.23}, "sites": [["Zn", "2i", 0.274, 0.6627, 0.2733], ["V", "1a", 0, 0, 0], ["V", "1b", 0, 0, 0.5], ["Si", "2i", 0.3154, 0.6461, 0.7571], ["O", "2i", 0.0818, 0.6514, 0.8727], ["O", "2i", 0.1026, 0.955, 0.2715], ["O", "2i", 0.2389, 0.7682, 0.5719], ["O", "2i", 0.3379, 0.3415, 0.6667], ["O", "2i", 0.3653, 0.1888, 0.0675]], "relaxed_in": "r²SCAN+U (U = 1 eV on V)", "starting_structure": "a calculated one from the Alexandria database"}, "values": {"electron_mass_mₑ": 2.8, "electron_masses_by_direction_mₑ": {"along c": 1.1, "at 6° from the normal to the bc plane": 9.5, "at 16° from b": 30}, "electron_density_of_states_mass_mₑ": 3.3, "effective_density_of_conduction_states_at_300_K_per_cm3": 1.5e+20, "conduction_bottom_at": "zone-boundary point k = (0, 0.5, 0)", "distance_to_the_next_conduction_band_of_its_spin_eV": 0.06, "distance_to_the_conduction_bottom_of_the_other_spin_eV": 0.81, "hole_mass_mₑ": 4.4, "hole_masses_by_direction_mₑ": {"at 12° from [1−11]": 2.6, "at 10° from [1−1−1]": 5.7, "at 28° from [111]": 7.8}, "hole_density_of_states_mass_mₑ": 5.2, "effective_density_of_valence_states_at_300_K_per_cm3": 3e+20, "valence_top_at": "near k = (0.3, 0.44, −0.41)", "distance_to_the_next_valence_band_of_its_spin_eV": 0.02, "distance_to_the_valence_top_of_the_other_spin_eV": 1.28}, "ground_state": {"method": "r²SCAN+U", "program": "dft", "energy_above_hull_meV_per_atom": 46, "magnetic_order": "ferromagnetic", "kind_of_order_is_decided_in_this_method": false}, "notes_on_the_results": {"notes": ["The gap of these bands, 1.24 eV, is well under HSE06's, 2.79, but HSE06 can overstate the gaps of such compounds, so either may be the nearer.", "The remaining notes are on the crystal's structure and ground state.", "The magnetic order is undecided, since the lowest states are too close to rank with confidence.", "The gap depends on the order: in r²SCAN+U and on the same k-points, another state, with opposed spins and no net moment, has a gap that is 0.11 eV wider."], "on_the_method": {"known_error": "We have no test on magnets or on bands as narrow as its holes', whose masses depend strongly on the functional and the U, and whose real carriers often hop as small polarons."}}, "run_times": {"this_property": ["r²SCAN+U single point with band energies, 6 runs (16 atoms, 336 k-points, spin-polarised): from 32 s (bands at 1 k-point) to 57 s (bands at 320 k-points) on 16 vCPUs (AMD EPYC), summing to 4.4 min.", "BoltzTraP2, band interpolation and Boltzmann transport (16 atoms, 5 bands, 685 irreducible k-points): 14 s on 4 vCPUs (Intel Xeon).", "Together these used 71 vCPU-minutes."]}}